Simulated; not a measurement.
{"formula": "Y2PoS2", "space_group": "P-3m1", "property": "relaxed structure and formation energy", "method": {"name": "r²SCAN+rVV10", "program": "our DFT code", "known_error": "On compounds with a large volume per atom in our tests, it missed measured formation enthalpies by 0.06 eV per atom and volumes by 1.7% on average."}, "notes": ["A learned potential took the relaxation's first steps, and DFT finished it. No distortion of lower symmetry was looked for, except any that an order of spins or orbitals brings, so the crystal may be unstable against one.", "The values with spin–orbit coupling rest on a further run, with no atom moved. All the others leave it out. In our tests on six compounds, our DFT code and VASP differed by 0.01 eV per atom on average in the coupling's effect on the formation energy.", "The hull is built from a list of measured and predicted phases of these elements, in the same method. Most of those were relaxed by a learned potential and then loosely by DFT, which in a few left the potential's cell as it was.", "In our tests the cohesive energies of 22 transition metals missed by 0.4 eV per atom on average, and a compound carries its elements' errors in proportion.", "Without spin–orbit coupling, which lowers free atoms of Tl, Pb, Bi and Po, the cohesive energy is too high.", "The density takes Po's mass number as 209.", "Nearly all the compounds of Po from which the hull is built are copies of like elements' compounds, so a missing competing phase is likelier than usual.", "Polonium has no stable isotope, so this crystal is radioactive.", "Without spin–orbit coupling, the gap in r²SCAN+rVV10 of a compound of Pb, Bi or Po can be far wider than the real one, as it is in PbTe and Bi₂Te₃.", "With spin–orbit coupling a gap in r²SCAN+rVV10 is usually too narrow, so it needn't be nearer the real one than the gap without."], "values": {"formation_energy_eV_per_atom": -2.055, "energy_above_hull_meV_per_atom": 15, "cohesive_energy_eV_per_atom": 5.51, "band_gap_eV": 1.66, "gap_is_direct": false, "least_direct_gap_eV": 2.3, "density_g_per_cm3": 5.53, "volume_Å3_per_atom": 27.09, "magnetic_order": "none", "formation_energy_with_spin_orbit_eV_per_atom": -2.011, "band_gap_with_spin_orbit_eV": 1.07, "least_direct_gap_with_spin_orbit_eV": 1.72, "dimensions_of_bonding": 3, "is_polar": false, "nearest_neighbours_Å": {"Y–S": 2.69, "Y–Po": 3.35}, "neighbours": {"Y": "4 S (3 at 2.69 and 1 at 2.78 Å) and 3 Po at 3.35 Å [YS₄, all to one side, with angles of 75 and 113°]", "Po": "6 Y at 3.35 Å", "S": "4 Y (3 at 2.69 and 1 at 2.78 Å)"}, "lowest_mixture_of_other_formulas": [{"formula": "Y2S3", "space_group": "Pnma", "share_of_atoms": 0.667, "formation_energy_eV_per_atom": -2.427, "structure_is_from": "the Materials Project"}, {"formula": "Y2Po3", "space_group": "Fddd", "share_of_atoms": 0.333, "formation_energy_eV_per_atom": -1.355, "structure_is_by_analogy": true}], "energy_above_that_mixture_meV_per_atom": 15}, "structure": {"cell": {"a": 4.496, "c": 7.737}, "sites": [["Y", "2d", "1/3", "2/3", 0.2745], ["Po", "1a", 0, 0, 0], ["S", "2d", "1/3", "2/3", 0.634]], "relaxed_in": "r²SCAN+rVV10", "before_relaxation": {"source": "a guess, made by putting other elements into another crystal's structure, with its cell estimated from like compounds, by learned potentials and a fit to DFT's volumes", "space_group": "P-3m1", "cell": {"a": 4.525, "c": 7.715}, "sites": [["Y", "2d", "1/3", "2/3", 0.2785], ["Po", "1a", 0, 0, 0], ["S", "2d", "1/3", "2/3", 0.6378]]}}, "notes_on_the_results": {"notes": ["Through its 4 S, Y shares edges with 3 Y, and corners with 6 Y (Y–S–Y 113°). That count leaves out Po.", "The formation energy is relative to hcp Y (ferromagnetic in r²SCAN+rVV10, unlike the real metal; the moments lower that metal by about 40 meV per Y atom), simple cubic Po and orthorhombic S₈.", "The Y₂S₃ in the mixture lies 10 meV per atom below a measured form, which is in space group P2_1/m (COD 4030479).", "Another structure of this formula, one built by analogy with a form of Y₂TeS₂, in space group Immm, lies 10 meV per atom above the crystal.", "The relaxed crystal is itself among the listed phases, one built by analogy with a form of Nd₂TeS₂.", "No moments survive from a start with parallel spins.", "The band gap is indirect, from Γ to K. The least direct gap lies at Γ."]}, "run_times": {"relaxation_and_ground_state": ["The learned potential PET-MAD, first guess at the structure, which DFT may not use (5 atoms): 13 s on 4 vCPUs (Intel Xeon).", "Our DFT code, r²SCAN+rVV10 single point, 3 runs (5 atoms): from 8 s (75 k-points) to 16 s (75 k-points, spin-polarised) on 4 vCPUs (Intel Xeon), summing to 36 s.", "Our DFT code, r²SCAN+rVV10 relaxation (5 atoms, 75 k-points, 8 steps): 28 s on 4 vCPUs (Intel Xeon).", "Our DFT code, r²SCAN+rVV10 single point with band energies, 4 runs (5 atoms, 75 k-points): from 5 s (bands at 6 k-points) to 12 s (bands at 69 k-points) on 4 vCPUs (Intel Xeon), summing to 32 s.", "Our DFT code, r²SCAN+rVV10+SOC single point with band energies (5 atoms, 75 k-points, bands at 9 k-points): 18 s on 4 vCPUs (Intel Xeon).", "Our DFT code, r²SCAN+rVV10+SOC single point with band energies (5 atoms, 75 k-points, with a search for the band edges over many further k-points): 31 s on 16 vCPUs (Intel Xeon).", "Together these used 17 vCPU-minutes."]}}